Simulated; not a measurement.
{"formula": "HfAl", "space_group": "Cmcm", "property": "vacancy", "of": {"defect": "Hf vacancy", "charge": 0}, "method": {"name": "r²SCAN supercell, relaxed in a fixed cell", "program": "dft", "known_error": "In 25 pure metals the vacancy's energy was 0.3 eV from the measured one on average and up to 1.1 eV off; no alloy or metallic compound was checked, and of magnetic compounds only two oxides, whose O vacancies were 0.3 and 0.9 eV too high."}, "notes": ["It is in a supercell of 48 atoms that repeats every 9.7 Å.", "Its cell was run without spin, so no moment was looked for.", "In the compound the chemical potential of Hf is at most its element's, and wherever it is lower, the vacancy costs less by as much.", "The values leave out spin–orbit coupling."], "caution": "The crystal's structure or ground state is in some doubt; see the notes after the results.", "structure": {"cell": {"a": 3.25, "b": 10.818, "c": 4.272}, "sites": [["Hf", "4c", 0, 0.1627, 0.25], ["Al", "4c", 0, 0.4298, 0.25]], "relaxed_in": "r²SCAN", "starting_structure": "a calculated one from the Materials Project"}, "values": {"formation_energy_with_its_atom_put_in_its_element_eV": 3.39, "the_same_with_no_atom_moved_eV": 3.68, "element_as": "hcp Hf (space group P6_3/mmc)", "change_of_net_moment_muB": null}, "ground_state": {"method": "r²SCAN", "program": "dft", "energy_above_hull_meV_per_atom": 20, "magnetic_order": "none"}, "notes_on_the_results": {"notes": ["Relaxing moves the nearest atoms: 7 Al by 0.09 Å inwards on average; 6 Hf by 0.03 Å outwards.", "A learned potential (PET-OMat) gave DFT its first guess, and found no other low minimum by pushing the atoms around this vacancy.", "The remaining notes are on the crystal's structure and ground state.", "Learned potentials relaxed some other structures of this formula and put them higher, and DFT didn't calculate them, so one may still be lower."]}, "run_times": {"this_property": ["The learned potential PET-OMat, relaxations of a supercell with a vacancy (47 atoms, 1 defect position): 40 s on 16 vCPUs (AMD EPYC).", "r²SCAN relaxation in a fixed cell, 2 runs (3×3×3 k-mesh, 4 steps): 45 s (48 atoms) and 46 s (47 atoms) on 16 vCPUs (Intel Xeon).", "r²SCAN single point, 2 runs (4 atoms): 4 s (324 k-points) and 19 s (2,160 k-points) on 4 vCPUs.", "r²SCAN single point, 2 runs (47 atoms): 43 s (3×3×3 k-mesh) and 3.9 min (180 k-points) on 16 vCPUs (Intel Xeon).", "Together these used 1.8 vCPU-hours.", "Its runs, timed or not, include those on the perfect crystal, but not any shared ones behind its element's energy."]}}